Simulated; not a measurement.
{"formula": "Hf2ON2", "space_group": "P1", "property": "point defect", "of": {"defect": "Tb on Hf's site", "site": ["Hf", "1a", 0.3003, 0.0375, 0.7523]}, "method": {"name": "r²SCAN supercell at one k-point, searched from several starting structures in PBEsol, corrected for its size, and set against HSE06's band edges, with the 4f electrons of Tb held in the core, as many as Tb³⁺ has", "program": "VASP 6.6.1, with our DFT code for the band edges and the permittivity, and pydefect 0.10.1 for the correction", "known_error": "This sort of defect wasn't checked systematically, but donors' levels deeper than 0.1 eV were 0.4 eV from measured ones on average, and anion vacancies' 0.6 eV; any level at which the 4f shell of Tb gains or loses an electron is missing, and so is any charge that needs one, and localised holes were up to 0.8 eV too deep; formation energies were 0.5 eV off for Schottky and Frenkel pairs, nearly all in halides, and a like calculation of neutral oxygen vacancies was 0.8 eV off."}, "notes": ["The 4f electrons of Tb are held in the core, so any band edge, level or trapping that they would bring is left out.", "The remaining notes are on the crystal's structure and ground state.", "The gap in r²SCAN is typically 20 to 30% too narrow, by our tests."], "caution": "Some of these results are doubtful; see the notes after them.", "values": {"host_band_gap_eV": 3.16, "stable_charges": [0, -1], "further_charges_may_be_stable": true, "transition_levels": [{"charges": "0/-1", "above_valence_band_eV": 0.41, "below_conduction_band_eV": 2.74, "kind": "hole localised at the defect"}], "formation_energy_with_fermi_level_at_valence_band_top_eV": {"0": 2.53, "-1": 2.94}, "formation_energy_with_fermi_level_in_mid_gap_eV": 1.36, "growth_for_these_energies": {"favours_the_defect": "most", "chemical_potentials_from_elements_at_0_K_eV": {"Tb": -3.53, "Hf": -3.0}, "in_equilibrium_with": ["N₂ gas at 1000 K and 1 bar", "solid Hf₃N₄ from the Materials Project", "solid TbHf₄N₆ from Alexandria"]}, "unpaired_electrons_outside_4f_shells": {"0": 1, "-1": 0}}, "structure": {"cell": {"a": 8.684, "b": 8.703, "c": 8.708, "alpha": 109.33, "beta": 109.51, "gamma": 109.39}, "sites": [["Hf", "1a", 0, 0, 0], ["Hf", "1a", 0.0101, 0.5, 0.5016], ["Hf", "1a", 0.036, 0.2511, 0.7815], ["Hf", "1a", 0.2265, 0.4716, 0.2614], ["Hf", "1a", 0.2621, 0.2144, 0.4668], ["Hf", "1a", 0.2725, 0.7152, 0.9689], ["Hf", "1a", 0.3003, 0.0375, 0.7523], ["Hf", "1a", 0.4831, 0.7432, 0.7117], ["Hf", "1a", 0.5101, 0.001, 0.4894], ["Hf", "1a", 0.5303, 0.5073, 0.0077], ["Hf", "1a", 0.5488, 0.2533, 0.2856], ["Hf", "1a", 0.7275, 0.9585, 0.2493], ["Hf", "1a", 0.7551, 0.7825, 0.5299], ["Hf", "1a", 0.7696, 0.2968, 0.0369], ["Hf", "1a", 0.7929, 0.5306, 0.7409], ["Hf", "1a", 0.9803, 0.7546, 0.2206], ["O", "1a", 0.0552, 0.9895, 0.766], ["O", "1a", 0.0639, 0.7807, 0.0134], ["O", "1a", 0.2375, 0.7772, 0.7392], ["O", "1a", 0.2675, 0.2704, 0.7287], ["O", "1a", 0.2849, 0.238, 0.2262], ["O", "1a", 0.2885, 0.5127, 0.0482], ["O", "1a", 0.5558, 0.0291, 0.7769], ["O", "1a", 0.7884, 0.2304, 0.2672], ["N", "1a", 0.0089, 0.4627, 0.7349], ["N", "1a", 0.024, 0.5448, 0.2754], ["N", "1a", 0.2409, 0.9575, 0.475], ["N", "1a", 0.2532, 0.4657, 0.5156], ["N", "1a", 0.4645, 0.9669, 0.2257], ["N", "1a", 0.4765, 0.727, 0.45], ["N", "1a", 0.5003, 0.2602, 0.0321], ["N", "1a", 0.5177, 0.7343, 0.9622], ["N", "1a", 0.5436, 0.2743, 0.5446], ["N", "1a", 0.7433, 0.4907, 0.9544], ["N", "1a", 0.7447, 0.7663, 0.7746], ["N", "1a", 0.7518, 0.7271, 0.2706], ["N", "1a", 0.7752, 0.5336, 0.4843], ["N", "1a", 0.7886, 0.047, 0.5361], ["N", "1a", 0.9653, 0.2254, 0.984], ["N", "1a", 0.9786, 0.0157, 0.2351]], "relaxed_in": "r²SCAN", "starting_structure": "a calculated one from the Materials Project"}, "ground_state": {"method": "r²SCAN", "program": "our DFT code", "energy_above_hull_meV_per_atom": 6, "magnetic_order": "none"}, "notes_on_the_results": {"notes": ["Charges from +1 to −1 were calculated, in a supercell of 80 atoms whose images lie 10.0 Å apart. There, at one mean-value k-point, away from Γ, VASP relaxed ten defect structures with PBEsol, and then, with r²SCAN, the best at each charge that the defect held. A relaxation stops, often at its first step in the second functional, once it is predicted to gain under 4 meV more in the first or 8 meV in the second, and that gain is counted. One that runs out of steps may have up to 50 meV left. The size correction (after Kumagai and Oba) uses a static permittivity of 24 to 26 by axis. Of three sites it is on the one that is lowest at a charge of −1, by 0.20 and 0.39 eV in PBEsol. Its other charges were started only there, and on another site its levels may differ. Of the 16 sites that Hf has, only three were calculated.", "Aligned by the mean electrostatic potential, HSE06's valence-band top lies 0.46 eV below r²SCAN's, and its conduction-band bottom 0.25 eV above r²SCAN's, whose gap is 2.45 eV with the supercell's settings. These values leave out spin–orbit coupling, which hardly changes the ground state's gap. Unless it is said below, a deep level stays put while those edges move, so its depth changes by that edge's shift.", "At the level (0/−1) the hole is localised on and around one N (one with 4 Hf neighbours). Its energy is taken from the orbital that it empties, in the distorted cell with that orbital filled, since r²SCAN would spread it out, and moves with the valence-band top from r²SCAN to HSE06. In our tests holes that spread this far over their neighbours came out 0.2 to 0.3 eV too deep in a cell of the usual size. It isn't known whether the defect can turn positive, since no starting structure put a second hole into the first one's distortion.", "At a charge of −1, it has 4 O at 2.20 to 2.32 Å and 2 N at 2.27 Å, where Hf had 4 O at 2.08 to 2.20 Å and 2 N at 2.10 to 2.13 Å. At a charge of 0 the defect has the localised hole. 25% of its orbital is on one N, with 16% on another N nearby. The first N's 4 bonds to Hf, of 2.13 to 2.20 Å, lengthen by between 0.00 and 0.08 Å.", "The competing phases have Tb only as trivalent, so a real phase with another valence could raise the defect's least cost. These energies put the crystal 3 meV per atom above its competing phases of other formulas, which is within the functional's error, so it is taken as level with them, which narrows the chemical potentials' range or fixes them.", "The following capture's numbers are only for information, and aren't settled, since the carrier is loosely trapped, and in GaN such a one's emission came out 0.8 eV too low. At a charge of 0 the defect can capture an electron from the conduction-band bottom, which frees 2.74 eV. The atoms then move, by 1.5 amu^½ Å in mass-weighted distance, and give 0.43 eV to phonons, so the emission peaks at 2.31 eV. Of that relaxation, 0.18 eV is the correction for the cell's size, mostly for the ions' polarisation beyond it. The motion and its forces are only those within the cell. By the forces that set off that motion, the phonons' mean energy is 55 meV, and so the Huang–Rhys factor is 7.8. That makes the band 0.36 eV wide at half its height in the cold, and 0.41 eV at 300 K. The two states' parabolas cross 3.1 eV up, which is the classical barrier to capture without light. Any error in HSE06's gap passes into these energies.", "By this method a hole also traps itself in the perfect crystal, by perhaps 0.25 eV, so no more than the rest of its depth binds it to the defect.", "N₂ and O₂ are taken as no richer than at 1000 K and 1 bar, and all else is at 0 K. With the Fermi level less than 0.21 eV below the conduction-band bottom its energy is below zero, so it would form until it had pushed the Fermi level back.", "Only the nearest neighbours are listed, so longer bonds may be left out. HSE06 often makes so wide a gap too narrow, by a few tenths of an eV or, in the widest, by over 2 eV, so levels may lie further from one edge or both than is given, and one just inside the true gap may be missed. The edges' error also passes into the formation energies of charged states, and of those with a shallow or localised carrier.", "The remaining notes are on the crystal's structure and ground state.", "The crystal lies 6 meV per atom above another structure of this formula, one from the Materials Project in space group P1 too but with its atoms arranged differently."]}, "run_times": {"this_property": ["Our DFT code, r²SCAN single point (40 atoms, 3×3×3 k-mesh): 17 s on 16 vCPUs (AMD EPYC).", "Our DFT code, HSE06 single point with band energies (40 atoms, 3×3×3 k-mesh, bands at 3 k-points): 11 min on 32 vCPUs (Intel Xeon).", "Our DFT code, r²SCAN single point with band energies (40 atoms, 48 k-points, bands at 4 k-points): 1.7 min on 16 vCPUs (Intel Xeon).", "Our DFT code, r²SCAN DFPT Γ-point phonons, permittivity and Born charges with their ground state (40 atoms, 3×3×3 k-mesh, further k-points of its own for the field's response): 9.5 min on 16 vCPUs (AMD EPYC).", "pydefect, finite-size charge corrections, 15 runs: 1 to 3 s each on 4 vCPUs, summing to 35 s.", "Its runs, timed or not, include those on the perfect crystal, and any on an element, but not those behind its hull of competing phases."]}}